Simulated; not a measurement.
{"formula": "CuSbSe3", "space_group": "Cmc2_1", "property": "one free layer's structure and bands, and the energy to peel it off the crystal", "method": {"name": "r²SCAN+rVV10", "program": "dft", "known_error": "In our tests its exfoliation energies lay within the wide scatter of measurements for three crystals and 35% under the one measurement for a fourth, and of gapless layers only graphene has been compared, whose work function it put 0.3 eV too low."}, "notes": ["The layer's values leave out spin–orbit coupling.", "The shortest contact between the crystal's layers is Se–Se.", "The layer was relaxed with about 14 Å of vacuum between its images, keeping its symmetry, and wasn't tested for distortions or unstable vibrations. Its cell is converged to about 0.3% by its stress, with any steps made between relaxations in fixed cells.", "The space group and the ground state are the bulk crystal's, as are the sizes of the errors in the later notes, though their warnings about the method hold for the layer too."], "caution": "Some of these results are doubtful; see the notes after them.", "structure": {"free_layer": {"layer_group_in_its_standard_setting": "pm2_1n", "cell": {"a": 3.846, "b": 6.472, "gamma": 90.0}, "columns": ["element", "x", "y", "height_Å"], "atoms": [["Cu", 0.5, 0.5185, -2.369], ["Cu", 0.0, 0.0185, 2.369], ["Sb", 0.0, 0.9757, -1.849], ["Sb", 0.5, 0.4757, 1.849], ["Se", 0.0, 0.6611, -3.478], ["Se", 0.5, 0.1807, -3.188], ["Se", 0.5, 0.7322, -0.433], ["Se", 0.0, 0.2322, 0.433], ["Se", 0.0, 0.6807, 3.188], ["Se", 0.5, 0.1611, 3.478]], "relaxed_in": "r²SCAN+rVV10"}, "bulk_crystal": {"cell": {"a": 3.944, "b": 19.008, "c": 6.406}, "sites": [["Cu", "4a", 0, 0.1211, 0], ["Sb", "4a", 0, 0.3461, 0.0398], ["Se", "4a", 0, 0.0818, 0.3448], ["Se", "4a", 0, 0.2237, 0.7892], ["Se", "4a", 0, 0.4332, 0.3574]], "relaxed_in": "r²SCAN+rVV10", "starting_structure": "a calculated one from the Alexandria database"}}, "values": {"exfoliation_energy_meV_per_Å2": 24.3, "exfoliation_energy_meV_per_atom": 62, "exfoliation_energy_from_a_better_stacking_meV_per_Å2": 25.3, "layer_band_gap_eV": 0.0, "layer_states_at_fermi_level_per_eV_per_atom": 0.8, "layer_work_function_eV": 5.66, "layer_magnetic_order": "none", "layer_thickness_between_outermost_nuclei_Å": 6.96, "layer_strain_when_freed_percent": {"least": -2.5, "greatest": 1.0}, "layer_spacing_in_the_crystal_Å": 9.5, "shortest_contact_between_layers_Å": 3.44}, "ground_state": {"method": "r²SCAN+rVV10", "program": "dft", "energy_above_hull_meV_per_atom": 107, "magnetic_order": "none"}, "notes_on_the_results": {"notes": ["By an estimate from runs of rigid layers, the crystal would gain 1.0 meV/Å² by sliding its layers to another stacking."]}, "run_times": {"this_property": ["r²SCAN+rVV10 single point, 31 runs (10 atoms): from 15 s (135 k-points, cell with vacuum) to 75 s (882 k-points) on 16 vCPUs (AMD EPYC), summing to 22 min.", "r²SCAN+rVV10 relaxation in a fixed cell, 7 runs (10 atoms, 126 k-points, cell with vacuum): from 17 s (4 steps) to 33 s (7 steps) on 16 vCPUs (AMD EPYC), summing to 2.9 min.", "r²SCAN+rVV10 single point with band energies (10 atoms, 135 k-points, bands at 112 k-points, cell with vacuum): 46 s on 16 vCPUs (AMD EPYC).", "Together these used 7.0 vCPU-hours."]}}